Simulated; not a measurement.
{"formula": "ErPt2", "space_group": "Fd-3m", "property": "relaxed structure and ground state", "method": {"name": "LAK", "program": "VASP 6.6.1", "in_general": "The crystal is relaxed with density functional theory in VASP, a plane-wave PAW code, using LAK, a meta-GGA functional, with spin. DFT starts from a learned potential's guess (PET-MAD or PET-OMat) where that lies near the starting structure, and from the starting structure too where the guess goes far. A few collinear magnetic orders are tried wherever a moment survives, and the relaxation keeps the starting symmetry unless such an order lowers it. All this is at 0 K, for perfectly ordered crystals, without zero-point energy, spin–orbit coupling, a Hubbard U or long-range dispersion forces. VASP gives the energies, forces and stresses, and our own optimiser moves the atoms and the cell, with the stress corrected for the finite cutoff.", "caveats": ["Holding 4f in the core can leave false steps in formation energy against La and Lu, which keep it in the valence. We haven't measured them in LAK. A frozen 4f shell overstates the lanthanides' contraction. In our r²SCAN tests against measured cells, insulators' volumes were typically 2% too large with Pr or Nd and 1 to 2% too small with Dy to Tm, against 0.5% too large with Y, La or Lu.", "Our PAW files hold the 4f electrons of Er in the core, as those of a trivalent ion, so its 4f moments and levels are left out unless a method treats that shell by name."]}, "notes": ["Er is calculated as trivalent, with its 4f electrons held in the core, so their moment and levels are left out.", "Holding 4f in the core can leave false steps in formation energy against La and Lu, which keep it in the valence. We haven't measured them in LAK. A frozen 4f shell overstates the lanthanides' contraction. In our r²SCAN tests against measured cells, insulators' volumes were typically 2% too large with Pr or Nd and 1 to 2% too small with Dy to Tm, against 0.5% too large with Y, La or Lu."], "values": {"volume_Å3_per_atom": 18.92, "density_g_per_cm3": 16.31, "formation_energy_eV_per_atom": -1.116, "band_gap_eV": 0.0, "magnetic_order_without_4f_moments": "none"}, "structure": {"origin_choice": 2, "cell": {"a": 7.686}, "sites": [["Er", "8a", 0.125, 0.125, 0.125], ["Pt", "16d", 0.5, 0.5, 0.5]], "relaxed_in": "LAK", "starting_structure": "a measured one from the Crystallography Open Database", "before_relaxation": {"space_group": "Fd-3m", "origin_choice": 2, "cell": {"a": 7.575}, "sites": [["Er", "8a", 0.125, 0.125, 0.125], ["Pt", "16d", 0.5, 0.5, 0.5]]}}, "measured": ["Measured at an unlisted temperature: a = 7.575 Å (Transactions of the Metallurgical Society of AIME 236, 1509, 1966; COD 1524291). The relaxed volume is 4.5% larger."], "notes_on_the_results": {"notes": ["Relaxed ErPt₂: space group Fd-3m, 6 atoms in the primitive cell, 18.92 Å³ per atom, 16.31 g/cm³", "Neighbours: Er has 12 Pt at 3.19 Å and 4 Er at 3.33 Å. Pt has 6 Pt at 2.72 Å and 6 Er at 3.19 Å [icosahedron].", "Formation energy: −1.116 eV per atom, from hcp Er (space group P6_3/mmc, with weak ferromagnetic 5d moments in LAK) and fcc Pt (space group Fm-3m, ferromagnetic in LAK, unlike the real metal).", "Magnetism: no moments. No lower state came from starting with parallel spins. Er's 4f moment is left out, since its 4f electrons are held in the core.", "Band gap (LAK): none, so it is a metal. The density of states at the Fermi level, averaged over about 0.1 eV, is 0.57 per eV per atom."]}, "run_times": {"this_calculation": ["VASP, LAK single point, 4 runs (6 atoms): from 62 s (6×6×6 k-mesh, light settings) to 2.2 min (6×6×6 k-mesh, spin-polarised, light settings) on 4 vCPUs (AMD EPYC), summing to 6.8 min.", "The learned potential PET-OMat, finite-difference Hessian to precondition DFT's relaxation (6 atoms): 7 s on 4 vCPUs (AMD EPYC).", "VASP, LAK relaxation (6 atoms, 6×6×6 k-mesh, 3 steps): 3.5 min on 4 vCPUs (AMD EPYC).", "VASP, LAK single point with band energies (6 atoms, 7×7×7 k-mesh, bands at 45 k-points): 4.0 min on 4 vCPUs (AMD EPYC).", "Together these used 58 vCPU-minutes."]}}